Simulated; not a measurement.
{"formula": "La4RuZn", "space_group": "C2/c", "property": "electric field gradients and quadrupole couplings", "method": {"name": "r²SCAN", "program": "dft", "known_error": "In our tests on 74 crystals, 83 quadrupole couplings of various elements lay typically 10% from the measured ones, and within 25% four times in five, though small ones can be far off."}, "notes": ["The gradients are for atoms at rest. Vzz is the tensor's principal value of largest size. A coupling is the size of eQVzz/h, for the isotope's tabulated quadrupole moment Q (Stone, IAEA, INDC(NDS)-0833, 2021). A site's number counts its element's sites in the structure's order."], "caution": "Some of these results are doubtful; see the notes after them.", "values": {"sites": {"La1": {"Vzz_1e21_V_per_m2": 12.3, "asymmetry": 0.49, "Vzz_axis": "towards a neighbouring Ru", "isotope": "139La", "quadrupole_coupling_size_MHz": 61.4, "highest_NQR_line_MHz": 12.8}, "La2": {"Vzz_1e21_V_per_m2": -6.04, "asymmetry": 0.79, "Vzz_axis": "at 75° to its shortest bond (to Ru)", "isotope": "139La", "quadrupole_coupling_size_MHz": 30.1, "highest_NQR_line_MHz": 6.02}, "Ru": {"Vzz_1e21_V_per_m2": -22.5, "asymmetry": 0.34, "isotope": "101Ru", "quadrupole_coupling_size_MHz": 251, "highest_NQR_line_MHz": 73.6}, "Zn": {"Vzz_1e21_V_per_m2": 0.67, "asymmetry": 0.89, "isotope": "67Zn", "quadrupole_coupling_size_MHz": 1.98, "highest_NQR_line_MHz": 0.535}}}, "structure": {"cell": {"a": 9.259, "b": 14.442, "c": 7.207, "beta": 127.37}, "sites": [["La", "8f", 0.177, 0.2327, 0.186], ["La", "8f", 0.2351, 0.0193, 0.7725], ["Ru", "4e", 0, 0.1172, 0.25], ["Zn", "4e", 0, 0.6241, 0.25]], "relaxed_in": "r²SCAN", "starting_structure": "a calculated one from the Alexandria database"}, "ground_state": {"method": "r²SCAN", "program": "dft", "energy_above_hull_meV_per_atom": 86, "magnetic_order": "none"}, "notes_on_the_results": {"notes": ["At Ru and Zn, a coarser mesh of k-points may change the gradient by up to a quarter, or by 0.04 × 10²¹ V/m² where it is small.", "Where the asymmetry is near 1, Vzz's sign and axis say little.", "The remaining notes are on the crystal's structure and ground state.", "Another structure of this formula, one built by analogy with a form of La₄MgRu, in space group F-43m, lies 64 meV per atom below the crystal."]}, "run_times": {"this_property": ["r²SCAN single point with electric field gradients, 2 runs (12 atoms): 26 s (245 k-points) and 42 s (540 k-points) on 16 vCPUs (Intel Xeon)."]}}